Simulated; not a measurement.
{"formula": "Tm4Ir7Ge6", "space_group": "Im-3m", "property": "plasma frequency and Fermi velocity", "method": {"name": "r²SCAN", "program": "Our DFT code and BoltzTraP2 26.3.1", "known_error": "In our tests on 28 metals, its plasma frequencies missed the measured ones by 13% in the median and were mostly too high, most of all in the magnets Fe and FeSn, at 1.7 and 2.6 times the measured."}, "notes": ["BoltzTraP2 interpolated the bands from 35 irreducible k-points. The sums over the Fermi surface are at 300 K, without spin–orbit coupling. The plasma frequency is Drude's, unscreened. All electrons are taken to have one mean free path λ, which isn't calculated. Correlations that make electrons heavier are left out.", "The remaining notes are on the crystal's structure and ground state.", "Tm is calculated as trivalent, with its 4f electrons held in the core, so their moment and levels are left out. Its PAW file is pslibrary's, regenerated with an added f projector that was set by agreement with VASP.", "The ground state's values with spin–orbit coupling are our DFT code's without it, plus the changes that VASP finds in r²SCAN, since our DFT code can't add it with our PAW files that hold 4f electrons in the core."], "structure": {"cell": {"a": 8.289}, "sites": [["Tm", "8c", 0.25, 0.25, 0.25], ["Ir", "2a", 0, 0, 0], ["Ir", "12d", 0.25, 0, 0.5], ["Ge", "12e", 0.3174, 0, 0]], "relaxed_in": "r²SCAN", "starting_structure": "a calculated one from the Materials Project"}, "values": {"plasma_frequency_eV": 2.63, "rms_fermi_velocity_1e5_m_per_s": 3.86, "resistivity_times_mean_free_path_1e-16_ohm_m2": 29.6}, "ground_state": {"method": "r²SCAN", "program": "our DFT code", "energy_above_hull_meV_per_atom": 0, "magnetic_order_without_4f_moments": "none"}, "notes_on_the_results": {"notes": ["On their own k-mesh, these sums have 0.30 states per eV and atom at the Fermi level."]}, "run_times": {"this_property": ["Our DFT code, r²SCAN single point with band energies (17 atoms, 6×6×6 k-mesh, bands at 20 k-points): 23 s on 4 vCPUs (AMD EPYC).", "Our DFT code, r²SCAN single point with band energies, 2 runs (17 atoms, 6×6×6 k-mesh): 10 s (bands at 35 k-points) and 45 s (bands at 320 k-points) on 16 vCPUs (AMD EPYC).", "BoltzTraP2, band interpolation and Boltzmann transport, 2 runs (17 atoms, 4 bands): 2 s (20 irreducible k-points) and 2 s (35 irreducible k-points) on 4 vCPUs (AMD EPYC).", "Together these used 16 vCPU-minutes."]}}